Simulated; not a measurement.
{"formula": "Hg2Ni2SF6", "space_group": "Fd-3m", "property": "a calculation that gave no result", "of": {"calculation": "magnetocrystalline anisotropy", "settings": {"functional": "r2SCAN", "self-consistent": false}}, "method": {"name": "magnetocrystalline anisotropy, for the crystal as relaxed in r²SCAN+U (U = 2.4 eV on Ni)", "program": "dft"}, "notes": ["The remaining notes are on the crystal's structure and ground state.", "In our tests on five chlorides and bromides, the gap in r²SCAN with a U was up to 1.5 eV too narrow. We have tested no fluoride, whose gap may be several eV too narrow.", "r²SCAN+U can choose the wrong magnetic order, or give one to a crystal that really has none."], "structure": {"origin_choice": 2, "cell": {"a": 10.731}, "sites": [["Hg", "16c", 0, 0, 0], ["Ni", "16d", 0.5, 0.5, 0.5], ["S", "8a", 0.125, 0.125, 0.125], ["F", "48f", 0.4309, 0.125, 0.125]], "relaxed_in": "r²SCAN+U (U = 2.4 eV on Ni)", "starting_structure": "a calculated one from the Materials Project"}, "ground_state": {"method": "r²SCAN+U", "program": "dft", "energy_above_hull_meV_per_atom": 0, "magnetic_order": "antiferromagnetic"}, "notes_on_the_results": {"notes": ["The anisotropy is not settled, since the spins' response to spin–orbit coupling comes out unstable. An unstable response may be the method's fault, or the calculated collinear order may be no minimum."]}, "run_times": {"this_calculation": ["r²SCAN single point with force-theorem magnetic anisotropy, stopped by an error, 3 runs (22 atoms, 3×3×3 k-mesh, spin-polarised): 29 to 69 s each on 16 vCPUs (AMD EPYC), summing to 2.2 min."]}}